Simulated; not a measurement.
{"formula": "Nb4Fe4Si7", "space_group": "I4/mmm", "property": "electric field gradients and quadrupole couplings", "method": {"name": "r²SCAN", "program": "dft", "known_error": "In our tests on 74 crystals, none a known magnet or with a U, 83 quadrupole couplings lay typically 10% from the measured ones, but small ones can be far off, and in four salts with nearly degenerate d orbitals Fe's Mössbauer splittings were mostly 1.6 to 3 times too large."}, "notes": ["The gradients are for atoms at rest. Vzz is the tensor's principal value of largest size. A coupling is the size of eQVzz/h, for the isotope's tabulated quadrupole moment Q (Stone, IAEA, INDC(NDS)-0833, 2021). A site's number counts its element's sites in the structure's order.", "The gradients are those of the magnetic state, whose order, uneven filling of the orbitals or slight distortion can give a site a gradient or an asymmetry that the structure's symmetry forbids. Where it makes a site's atoms differ, the largest is given. An NQR line leaves out the hyperfine field of that order, which would split it.", "The remaining notes are on the crystal's structure and ground state.", "r²SCAN can give a metal moments that are too large, or that the real one lacks, and can choose the wrong order."], "caution": "Some of these results are doubtful; see the notes after them.", "values": {"sites": {"Nb1": {"Vzz_1e21_V_per_m2": 3.89, "asymmetry": 0.75, "Vzz_axis": "at right angles to c (towards a neighbouring Si)", "isotope": "93Nb", "quadrupole_coupling_size_MHz": 30.1, "highest_NQR_line_MHz": 4.78}, "Nb2": {"Vzz_1e21_V_per_m2": 4.61, "asymmetry": 0.28, "Vzz_axis": "at right angles to c (towards a neighbouring Si)", "isotope": "93Nb", "quadrupole_coupling_size_MHz": 35.7, "highest_NQR_line_MHz": 5.91}, "Fe": {"Vzz_1e21_V_per_m2": -2.25, "asymmetry": 0.57}, "Si1": {"Vzz_1e21_V_per_m2": 3.13, "asymmetry": 0.0}, "Si2": {"Vzz_1e21_V_per_m2": -3.65, "asymmetry": 0.22}, "Si3": {"Vzz_1e21_V_per_m2": 4.71, "asymmetry": 0.1}, "Si4": {"Vzz_1e21_V_per_m2": -3.88, "asymmetry": 0.24}}}, "structure": {"cell": {"a": 12.736, "c": 4.887}, "sites": [["Nb", "8h", 0.366, 0.366, 0], ["Nb", "8i", 0.19, 0, 0], ["Fe", "16k", 0.1491, 0.6491, 0.25], ["Si", "4e", 0, 0, 0.2501], ["Si", "8h", 0.2076, 0.2076, 0], ["Si", "8i", 0.4067, 0, 0], ["Si", "8j", 0.2062, 0.5, 0]], "relaxed_in": "r²SCAN", "starting_structure": "a calculated one from the Materials Project"}, "ground_state": {"method": "r²SCAN", "program": "dft", "energy_above_hull_meV_per_atom": 0, "magnetic_order": "antiferromagnetic"}, "notes_on_the_results": {"notes": ["By Löwdin's projections, Nb1's d orbitals hold 4.45 electrons, and dxy + dx²−y² − (dxz + dyz)/2 − dz² is +0.03, with z along the axis of Vzz; Nb2's d orbitals hold 4.45 electrons, and dxy + dx²−y² − (dxz + dyz)/2 − dz² is +0.05, with z along the axis of Vzz. These counts move charge from anions to cations, so they compare only between sites with like neighbours, and to about 0.03 electron. A positive imbalance makes Vzz more positive, but uneven p orbitals, which aren't counted, often outweigh it.", "At Fe, Si1, Si2, Si3 and Si4, a coarser mesh of k-points may change the gradient by up to a quarter, or by 0.04 × 10²¹ V/m² where it is small."]}, "run_times": {"this_property": ["r²SCAN single point with electric field gradients, 2 runs (30 atoms, spin-polarised): 72 s (160 k-points) and 3.5 min (375 k-points) on 16 vCPUs.", "r²SCAN single point (30 atoms, 320 k-points, spin-polarised): 2.2 min on 16 vCPUs (AMD EPYC).", "Together these used 1.8 vCPU-hours."]}}